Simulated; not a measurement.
{"material": "amorphous SiO₂/largely crystalline HfO₂ with an oxide layer of 50% La and 50% Mo", "family": "dipole layers between amorphous silica and largely crystalline hafnia", "design": {"dopant": "La", "codopant": "Mo", "share": 50}, "added_cations_1e14_per_cm2": {"La": 3.63, "Mo": 3.63}, "method": "Learned potentials made this structure. NEP89 quenched the two films, and PET-MAD relaxed them, and then, with every mass set to 25 u, melted the middle of the stack at 5000 K, held it at 3200 K for 4.5 ps, cooled it to 1400 K in 9 ps and then to 100 K, and relaxed it. r²SCAN at 500 eV (PAW, Γ point, dipole correction) then relaxed it for up to 12 steps, towards 0.12 eV/Å. Atoms tagged 0 stayed where the potentials put them, and those tagged 2 moved as one body. The undoped stacks' and crystalline oxides' values were calculated beforehand in the DFT code, with the same PAW files. A threshold shift is the vacuum step of a blank, which is the same stack with a layer of HfO₂, less this stack's.", "check_against_measurements": "This method missed its check: for six elements, differences between mean shifts were 0.32 V off, where 0.25 was allowed and predicting no change gives 0.44. That supports a large change's direction, and not its size. The other quantities are unchecked. No measured shift was compared for Mo.", "limits": "There is no silicon channel, gate metal or fixed charge, and the layer was put at the interface by hand. The potentials have no explicit long-range electrostatics. PET-MAD's energies favour large dipoles more than r²SCAN's do, so it probably exaggerates differences between layers. The slab's free faces can set its gap. The melt's height is fixed by an assumed volume for each oxide, which the added thickness mostly repeats.", "note": "This is one small glass. Its step scatters from glass to glass by 0.6 to 1.2 V, depending on the layer, so only the mean of many is a prediction. A state's shares are as the DFT code divides it among the atoms, and another division would give other shares.", "zero_of_the_shifts": "The blank only adds HfO₂ to HfO₂, which should shift nothing, yet its vacuum step lies 0.26 ± 0.05 V from that of the stack with no layer, for an unknown cause. So the zero of these shifts is unsure by about that much, and those from the blank were mostly more negative than the measured ones.", "threshold_shift_of_all_cells_V": {"mean": -0.446, "standard_error": 0.066, "cells": 127, "mean_from_the_stack_with_no_layer": -0.179}, "r2SCAN": {"vacuum_step_hafnia_less_silica_eV": -1.807, "slab_gap_eV": 2.471, "highest_filled_state_shares": {"O": 0.94, "Si": 0.0, "Hf": 0.05, "La": 0.01, "Mo": 0.0}, "lowest_empty_state_shares": {"O": 0.39, "Si": 0.0, "Hf": 0.05, "La": 0.0, "Mo": 0.56}, "threshold_shift_V": 1.26, "largest_force_left_eV_per_angstrom": 0.095, "dopants": {"La": {"effective_coordination_number": 4.87, "oxygen_bond_angstrom": 2.395, "share_of_its_oxygens_on_Si": 0.32, "share_of_its_oxygens_on_Hf": 0.37}, "Mo": {"effective_coordination_number": 4.12, "oxygen_bond_angstrom": 1.807, "share_of_its_oxygens_on_Si": 0.0, "share_of_its_oxygens_on_Hf": 0.61}}, "Si_O_Si_bridges": 45, "oxygens_on_one_Si": 6, "O_O_bonds": 0}, "structure_from_the_learned_potentials": {"cell_angstrom": [10.5, 10.5, 30.0], "elements": "O O Si Si O O O O O Si O O O Si Si Si O O Si O Si O O Si O Si O Si O O O O O O O Si Si O Si O Si Si Si O O O Si Si O Si O O O O Si O O Si O O O O O O Si O O O O O Si O Hf O O O O Hf Hf Hf O O O O O Hf O Hf O Hf O O O O Hf Hf O O Hf O O O Hf Hf Hf O O O O Hf O O Hf O O Hf Hf O O O O O O O O Hf O Hf O O O O Hf O O O Hf Hf O Hf O O Hf O O O O O O La O La O Mo O O O La O Mo O O Mo La Mo O O O O O", "tags": "01011100010100111110101100111011011000000010000101000001101110110101001122121222111121212111222212121112122211222112112212211112111212212221121211111111111111111111111111", "positions_angstrom": [[4.548, 9.423, 6.156], [9.841, 3.493, 9.22], [1.286, 8.733, 8.765], [0.651, 2.609, 9.624], [9.966, 3.908, 15.801], [4.067, 0.321, 10.384], [8.358, 1.677, 8.326], [8.595, 7.397, 7.62], [8.01, 4.345, 7.431], [4.498, 6.623, 10.111], [7.079, 8.586, 5.666], [0.63, 1.598, 10.879], [4.397, 6.359, 8.543], [4.321, 5.8, 7.046], [4.886, 9.542, 11.008], [4.354, 8.005, 13.589], [8.708, 8.836, 9.558], [7.841, 5.703, 12.514], [8.935, 6.648, 11.782], [0.946, 1.65, 8.308], [9.349, 7.433, 9.041], [2.76, 8.645, 8.078], [6.015, 1.603, 9.56], [2.706, 5.454, 13.868], [8.089, 6.135, 5.44], [7.242, 4.876, 6.087], [6.521, 9.71, 10.895], [4.398, 1.779, 9.68], [10.495, 8.532, 16.327], [6.336, 0.711, 5.184], [4.324, 8.221, 10.263], [3.36, 5.654, 10.696], [6.229, 2.314, 7.224], [5.706, 7.048, 13.501], [2.525, 4.335, 12.661], [0.662, 1.818, 6.697], [0.393, 9.435, 6.09], [3.767, 2.085, 8.158], [6.037, 2.273, 5.626], [2.039, 2.406, 6.122], [8.977, 3.139, 7.895], [6.831, 1.205, 8.224], [0.305, 0.048, 11.232], [0.237, 0.528, 5.791], [6.647, 10.227, 7.603], [4.456, 2.57, 5.485], [3.451, 2.866, 6.741], [8.118, 9.36, 10.963], [1.895, 8.942, 5.648], [2.901, 4.155, 11.071], [9.952, 2.892, 6.612], [6.951, 3.549, 5.114], [3.434, 4.455, 7.023], [9.718, 8.455, 5.497], [8.378, 7.651, 6.032], [4.006, 2.965, 10.738], [1.697, 3.758, 10.072], [3.227, 8.516, 6.504], [9.141, 0.073, 11.277], [10.378, 6.602, 12.441], [0.806, 10.038, 12.664], [3.613, 6.975, 6.176], [5.628, 4.421, 12.84], [5.864, 6.273, 10.911], [6.135, 9.835, 6.106], [8.916, 6.351, 10.169], [0.512, 7.299, 8.942], [8.374, 8.191, 12.062], [0.296, 9.447, 7.703], [5.799, 5.492, 6.48], [6.231, 5.839, 12.444], [1.098, 9.58, 10.137], [1.445, 0.099, 23.356], [5.28, 8.853, 22.877], [3.438, 5.447, 19.236], [0.077, 0.102, 24.829], [1.173, 7.18, 21.183], [9.282, 1.848, 24.456], [1.445, 7.099, 23.355], [9.282, 8.847, 24.459], [6.433, 7.056, 21.233], [5.745, 7.563, 16.578], [1.24, 0.12, 21.254], [5.404, 10.37, 17.483], [5.325, 7.102, 24.835], [7.313, 3.693, 19.36], [8.137, 0.098, 24.884], [4.82, 5.288, 20.795], [2.557, 1.849, 23.072], [10.402, 5.488, 20.734], [3.595, 1.725, 19.047], [6.666, 5.065, 15.751], [0.078, 7.102, 24.829], [8.137, 3.599, 24.883], [4.03, 8.847, 24.46], [6.694, 7.099, 23.361], [8.838, 8.983, 19.158], [0.03, 5.354, 22.872], [10.222, 8.947, 20.78], [7.805, 1.849, 23.073], [3.118, 6.966, 13.219], [6.406, 10.469, 21.011], [10.174, 9.971, 17.588], [1.445, 3.599, 23.355], [5.045, 8.841, 20.805], [8.136, 7.098, 24.886], [5.326, 0.101, 24.834], [7.806, 5.35, 23.072], [3.61, 8.931, 19.184], [4.929, 1.893, 20.777], [7.808, 8.848, 23.073], [5.326, 3.601, 24.835], [4.029, 5.348, 24.461], [8.878, 2.627, 20.288], [0.692, 3.503, 21.141], [4.03, 1.848, 24.462], [6.932, 10.452, 18.78], [9.174, 7.222, 21.011], [0.031, 8.853, 22.872], [5.279, 5.354, 22.878], [6.261, 8.515, 19.166], [0.077, 3.6, 24.827], [2.885, 3.6, 24.883], [0.518, 1.261, 19.163], [0.757, 5.965, 18.969], [3.978, 9.073, 16.964], [6.445, 3.66, 21.203], [6.694, 0.098, 23.362], [3.866, 0.121, 21.031], [0.964, 9.06, 19.122], [9.271, 0.277, 21.126], [2.885, 0.098, 24.884], [2.448, 7.163, 19.464], [0.03, 1.854, 22.87], [2.558, 8.849, 23.069], [2.328, 3.207, 16.982], [9.281, 5.349, 24.457], [6.694, 3.599, 23.361], [5.279, 1.854, 22.877], [2.456, 0.119, 19.555], [3.913, 3.554, 21.072], [2.884, 7.098, 24.882], [7.694, 7.091, 19.631], [2.557, 5.349, 23.071], [6.129, 5.359, 19.088], [4.503, 9.264, 12.568], [3.858, 7.14, 21.011], [5.002, 3.068, 17.078], [6.33, 1.884, 19.252], [4.303, 5.396, 17.137], [8.36, 0.342, 17.464], [0.564, 8.185, 13.811], [8.258, 6.639, 17.543], [7.238, 6.709, 16.052], [8.29, 3.112, 17.673], [3.815, 4.861, 14.898], [8.682, 5.162, 19.773], [5.562, 3.089, 14.564], [3.86, 1.506, 15.372], [3.524, 1.979, 17.052], [7.895, 2.169, 15.013], [1.422, 5.922, 14.763], [9.131, 2.433, 16.235], [0.253, 6.118, 16.716], [10.294, 1.753, 20.769], [3.952, 8.671, 15.005], [10.433, 1.16, 16.345], [8.407, 7.272, 14.912], [2.611, 0.092, 17.336], [2.835, 7.31, 17.369]]}, "structure_after_r2SCAN": {"cell_angstrom": [10.5, 10.5, 30.0], "elements": "O O Si Si O O O O O Si O O O Si Si Si O O Si O Si O O Si O Si O Si O O O O O O O Si Si O Si O Si Si Si O O O Si Si O Si O O O O Si O O Si O O O O O O Si O O O O O Si O Hf O O O O Hf Hf Hf O O O O O Hf O Hf O Hf O O O O Hf Hf O O Hf O O O Hf Hf Hf O O O O Hf O O Hf O O Hf Hf O O O O O O O O Hf O Hf O O O O Hf O O O Hf Hf O Hf O O Hf O O O O O O La O La O Mo O O O La O Mo O O Mo La Mo O O O O O", "tags": "01011100010100111110101100111011011000000010000101000001101110110101001122121222111121212111222212121112122211222112112212211112111212212221121211111111111111111111111111", "positions_angstrom": [[4.548, 9.423, 6.156], [9.83, 3.48, 9.229], [1.286, 8.733, 8.765], [0.623, 2.573, 9.632], [10.31, 3.348, 15.681], [4.084, 0.24, 10.365], [8.358, 1.677, 8.326], [8.595, 7.397, 7.62], [8.01, 4.345, 7.431], [4.544, 6.528, 10.11], [7.079, 8.586, 5.666], [0.57, 1.557, 10.88], [4.397, 6.359, 8.543], [4.321, 5.8, 7.046], [4.919, 9.468, 10.987], [4.514, 7.812, 13.523], [8.732, 8.824, 9.564], [7.969, 5.55, 12.449], [8.968, 6.635, 11.768], [0.946, 1.65, 8.308], [9.358, 7.42, 9.036], [2.76, 8.645, 8.078], [6.014, 1.58, 9.559], [2.863, 5.249, 13.822], [8.089, 6.135, 5.44], [7.242, 4.876, 6.087], [6.531, 9.724, 10.855], [4.395, 1.711, 9.656], [10.734, 8.089, 16.244], [6.336, 0.711, 5.184], [4.373, 8.122, 10.289], [3.397, 5.563, 10.683], [6.229, 2.314, 7.224], [5.826, 6.832, 13.424], [2.561, 4.189, 12.615], [0.662, 1.818, 6.697], [0.393, 9.435, 6.09], [3.767, 2.085, 8.158], [6.037, 2.273, 5.626], [2.039, 2.406, 6.122], [8.977, 3.139, 7.895], [6.831, 1.205, 8.224], [0.313, -0.002, 11.271], [0.237, 0.528, 5.791], [6.647, 10.227, 7.603], [4.456, 2.57, 5.485], [3.451, 2.866, 6.741], [8.108, 9.305, 10.967], [1.895, 8.942, 5.648], [2.917, 4.066, 11.029], [9.952, 2.892, 6.612], [6.951, 3.549, 5.114], [3.434, 4.455, 7.023], [9.718, 8.455, 5.497], [8.378, 7.651, 6.032], [4.006, 2.876, 10.719], [1.694, 3.702, 10.055], [3.227, 8.516, 6.504], [9.153, -0.031, 11.374], [10.417, 6.741, 12.418], [0.879, 10.013, 12.686], [3.613, 6.975, 6.176], [5.794, 4.194, 12.733], [5.922, 6.113, 10.854], [6.135, 9.835, 6.106], [8.959, 6.325, 10.156], [0.512, 7.299, 8.942], [8.198, 8.076, 12.01], [0.296, 9.447, 7.703], [5.799, 5.492, 6.48], [6.357, 5.639, 12.358], [1.105, 9.565, 10.146], [1.764, -0.28, 23.217], [5.599, 8.475, 22.737], [3.731, 5.052, 19.146], [0.395, -0.276, 24.689], [1.482, 6.804, 21.048], [9.601, 1.47, 24.317], [1.763, 6.72, 23.215], [9.601, 8.469, 24.319], [6.753, 6.667, 21.104], [5.912, 7.193, 16.513], [1.556, -0.244, 21.118], [5.754, 10.004, 17.388], [5.644, 6.723, 24.696], [7.64, 3.312, 19.195], [8.456, -0.28, 24.745], [5.147, 4.911, 20.663], [2.876, 1.47, 22.933], [10.715, 5.118, 20.589], [3.939, 1.373, 18.923], [6.902, 4.747, 15.545], [0.396, 6.723, 24.69], [8.455, 3.221, 24.744], [4.348, 8.469, 24.32], [7.012, 6.721, 23.222], [9.134, 8.617, 19.004], [0.348, 4.976, 22.732], [10.526, 8.579, 20.641], [8.124, 1.471, 22.933], [3.255, 6.783, 13.188], [6.728, 10.088, 20.89], [10.475, 9.561, 17.467], [1.763, 3.221, 23.216], [5.343, 8.476, 20.678], [8.455, 6.72, 24.746], [5.644, -0.278, 24.694], [8.124, 4.972, 22.932], [3.904, 8.578, 19.092], [5.25, 1.534, 20.643], [8.126, 8.47, 22.933], [5.644, 3.222, 24.696], [4.348, 4.97, 24.322], [9.199, 2.256, 20.153], [1.02, 3.123, 21.004], [4.349, 1.469, 24.322], [7.271, 10.09, 18.687], [9.486, 6.845, 20.848], [0.349, 8.475, 22.733], [5.598, 4.975, 22.738], [6.565, 8.14, 19.054], [0.395, 3.222, 24.688], [3.203, 3.221, 24.744], [0.851, 0.928, 19.024], [1.07, 5.589, 18.832], [4.322, 8.679, 16.914], [6.764, 3.289, 21.06], [7.013, -0.28, 23.222], [4.184, -0.236, 20.917], [1.271, 8.718, 18.987], [9.589, -0.104, 20.974], [3.204, -0.28, 24.744], [2.765, 6.779, 19.334], [0.348, 1.475, 22.731], [2.877, 8.471, 22.929], [2.719, 2.875, 16.886], [9.6, 4.97, 24.318], [7.012, 3.221, 23.222], [5.597, 1.476, 22.738], [2.783, -0.212, 19.43], [4.232, 3.183, 20.969], [3.203, 6.72, 24.743], [7.981, 6.697, 19.488], [2.876, 4.971, 22.931], [6.443, 4.986, 18.954], [4.602, 9.128, 12.561], [4.177, 6.771, 20.887], [5.372, 2.663, 16.914], [6.668, 1.506, 19.135], [4.54, 4.96, 17.022], [8.706, 0.091, 17.399], [0.934, 8.11, 13.81], [8.495, 6.277, 17.376], [7.416, 6.4, 15.921], [8.61, 2.763, 17.527], [4.002, 4.618, 14.782], [9.009, 4.781, 19.615], [5.855, 2.768, 14.382], [4.156, 1.189, 15.193], [3.873, 1.597, 16.897], [8.143, 1.739, 14.916], [1.571, 5.688, 14.704], [9.403, 1.913, 16.123], [0.404, 5.614, 16.61], [10.616, 1.389, 20.633], [4.138, 8.448, 14.952], [10.722, 0.619, 16.111], [8.456, 7.124, 14.779], [2.97, -0.248, 17.219], [3.171, 6.933, 17.286]]}, "run_times": ["melt and quench of 2 cells with the learned potential PET-MAD, 64 runs (170 atoms): 2,538 to 6,444 s each on 4 vCPUs (AMD EPYC, Intel Xeon).", "r²SCAN relaxation, 128 runs (170 atoms): 143 to 1,009 s each on 16 vCPUs (AMD EPYC, Intel Xeon).", "HSE06 single point, 4 runs (170 atoms): 505 to 1,265 s each on 16 vCPUs (AMD EPYC, Intel Xeon)."]}